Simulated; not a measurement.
{"title": "On bare monoclinic HfO₂(-111), one Hf atom takes 2 CH₃COO", "sort": "removal by an acid", "process": "A model of a step in thermal atomic layer etching. Materials and reagents are varied systematically, so this pair needn't be a known or workable etch.", "surface": "bare monoclinic HfO₂(-111). The reacting atom is one of the top Hf atoms, chosen for its low coordination. It starts with 6 O as neighbours.", "notation": "Each energy is that of its equation's right side less the left, so it's negative where energy is released. What isn't in square brackets is a gas.", "series": [{"series": "On oxides, a metal atom takes 2 CH₃COO", "what_changes": "the surface", "here": "bare monoclinic HfO₂(-111)"}, {"series": "On bare monoclinic HfO₂(-111), one Hf atom takes 2 of an anionic ligand", "what_changes": "the ligand", "here": "CH₃COO"}, {"series": "On bare monoclinic HfO₂(-111), one Hf atom takes one CH₃COO after another", "what_changes": "their number", "here": 2}], "method": {"slab": "The slab was cut from the bulk crystal, with 3 trilayers, of which the lowest is held. Its back is bare and relaxed. For this record DFT relaxed all but the 36 held atoms of the slab's 108 (Hf₃₆O₇₂), in a periodic cell of 11.87 by 12.09 Å at 114° (1.31 nm²) that is 27.5 Å high.", "dft": "Plane-wave PAW DFT in our DFT code, with a cutoff of 570 eV (around which the plane waves fade out), the Γ point alone, Gaussian smearing of 0.02 eV and a dipole correction. Each gas is one molecule in a box, at the same cutoff. Structures were converged on r²SCAN+rVV10's own forces, to 0.03 eV/Å unless a doubt says otherwise, by our optimiser, in which a learned potential only chooses the next point. Each energy is then a single point with a search for lower electronic states, magnetic ones included. The values in HSE06-D3(BJ), rev-vdW-DF2, RPBE and ωB97M-V are such single points on r²SCAN+rVV10's structures, and not those methods' own minima or saddles. RPBE has no dispersion term, so can put a state that dispersion binds, as it does a large adsorbed molecule, far too high.", "search": "Each changed surface was searched with the potential PET-MAD-S 1.6, learned from r²SCAN without spin, with D3(BJ) added, in 432 to 528 relaxations from random starts, short hot dynamics, ligands placed anew, hops of anions and hops of protons. Only forms in which every ligand is whole and bonded to the reacting atom, and no other metal atom has moved by over 1.6 Å, were counted. Those counts include a deeper search, from new starts and with more moves of anions, for the surface with 1 CH₃COO on its Hf atom and 1 H on its O atoms and the surface with 2 CH₃COO on its Hf atom and 2 H on its O atoms. Molecules' shapes and spins were searched with the learned potential OrbMol-v2. DFT relaxed the lowest one or few of each, and its own lowest is given. A lower form may exist."}, "known_errors": ["This sort missed our check against whether acetylacetone etches oxide powders continuously, a little or not at all, which tests only an order. Over 9 cases, the energy of an atom's whole removal from one flat face in r²SCAN+rVV10 put 7 of 20 like pairs (35%) in the measured order, where the mark was 75% and chance gives 50%. So these energies alone don't tell which oxides an acid etches. No other acid was tested. Split afterwards, 4 of 6 pairs of one valence were right, but only 3 of the other 14. The likely reason is that these energies lack the entropy of the gas that is used up, and so favour a metal that takes more ligands.", "A search with twice the effort and another seed led DFT to a form of one of the changed surfaces over 0.1 eV lower in 11 of 46 repeated cases (by up to 1.33 eV). Those repeats were made without any deeper search. On halides, slabs with 1.5 to 2.1 times the atoms changed 12 cases' energies by 0.076 eV on average (2.1% of their mean size), and by at most 0.22. VASP, on the same structures and where it found the same total moments, changed 26 cases' energies by 0.035 eV on average (1.3% of their mean size), and by at most 0.18. A finer k-mesh changed 24 cases' energies by 0.007 eV on average (0.2% of their mean size), and by at most 0.08.", "With two or more ligands on the atom, one search alone can miss a far lower form. ", "Molecules and crystals passed our check of the changes between like cases, against measured or tabulated enthalpies, which include the vibrations that these energies lack. r²SCAN+rVV10's mean errors, with their shares of the enthalpies' mean size, were 0.17 eV (5%) for 19 sublimations of halides, 0.10 eV (9%) for 13 gaseous dimers and adducts, 0.31 eV (33%) for 9 gas reactions that each exchange two to four F for Cl (half of it from InF₃ alone) and 0.33 eV (35%) for 4 reactions that form gaseous acetylacetonates. In the first two groups its values mostly lie above the enthalpies. On r²SCAN+rVV10's structures the four shares were 4, 8, 50 and 52% in HSE06-D3(BJ); 11, 10, 39 and 46% in rev-vdW-DF2; 43, 42, 41 and 53% in RPBE; 4, 5, 35 and 24% in ωB97M-V.", "Energies are electronic ones, extrapolated to no smearing, with no zero-point, thermal or entropy terms and no spin–orbit coupling. They hold for this slab and coverage, and the slab's size wasn't varied for this case.", "These are differences between minima. No barrier was calculated, nor any decomposition of the ligands, and each gas is the one written molecule, though some would condense or form larger ones."], "values": [{"quantity": "energy to take up the last ligand from its acid", "definition": "[the surface with 1 CH₃COO on its Hf atom and 1 H on its O atoms] + CH₃COOH → [the surface with 2 CH₃COO on its Hf atom and 2 H on its O atoms]", "eV": {"r²SCAN+rVV10": -2.19, "HSE06-D3(BJ)": -2.11, "rev-vdW-DF2": -1.85, "RPBE": -0.7, "ωB97M-V": -2.23}, "agreement": "The 4 methods with dispersion agree on the sign, and span 0.38 eV, or 17% of r²SCAN+rVV10's value. RPBE, without dispersion, has the same sign as r²SCAN+rVV10."}], "notes": ["In the search for the surface with 2 CH₃COO on its Hf atom and 2 H on its O atoms, the learned potential met a form 0.96 eV below its own lowest, in which a ligand was no longer bonded to the reacting atom, and which DFT didn't calculate. That form was passed over, so the state may be metastable.", "With 2 CH₃COO, 1 of the surface's own O has changed site. That state's energy includes this, on which the methods can differ much."], "states": {"about": "All of these are r²SCAN+rVV10's, unless a key names another method. An atom's number is its place in the cell, and a bonded neighbour is any atom within about 1.3 times the sum of the covalent radii. A slab's gap and edges are those of the whole thin slab at its k-points, surface states and underside included, so they aren't the material's own. The dipole is the whole cell's, and is positive where its positive end is on top. Numbers differ from state to state. Positions are those of the reacting atom, its ligands and their bonded neighbours, or of the atoms around a vacancy, with the vacuum along +z.", "each": [{"state": "the starting surface", "formula": "Hf₃₆O₇₂", "bonded_neighbours_Å": {"Hf99": "O106 1.97, O75 1.99, O96 2.11, O78 2.24, O102 2.26, O105 2.26"}, "bonds_that_tie_it_to_the_surface_Å": {"Hf99": [1.97, 1.99, 2.11, 2.24, 2.26, 2.26]}, "bader_charges_e": {"Hf99": 2.69}, "gap_eV": {"r²SCAN+rVV10": 4.56, "HSE06-D3(BJ)": 5.67}, "band_edges_from_the_vacuum_eV": {"r²SCAN+rVV10": {"highest_filled": -6.86, "lowest_empty": -2.3}, "HSE06-D3(BJ)": {"highest_filled": -7.54, "lowest_empty": -1.87}}, "dipole_e_Å": 0.0, "positions_Å": "O75 -0.26 2.71 12.28; O78 -3.05 3.57 12.62; O96 0.09 5.15 13.83; Hf99 -1.19 3.47 13.87; O102 -2.40 1.60 14.22; O105 -2.34 5.36 14.33; O106 0.33 2.60 14.77"}, {"state": "the surface with 1 CH₃COO on its Hf atom and 1 H on its O atoms", "formula": "Hf₃₆C₂H₄O₇₄", "other_starts_relaxed_by_dft_lie_higher_by_eV": [0.22], "bonded_neighbours_Å": {"Hf99": "O75 2.08, O96 2.10, O78 2.13, O106 2.17, O109 2.19, O105 2.20, O102 2.24", "H116": "O106 0.96"}, "bonds_that_tie_it_to_the_surface_Å": {"Hf99": [2.08, 2.1, 2.13, 2.17, 2.2, 2.24]}, "ligands'_bonds_to_metal_atoms_Å": ["CH₃COO: O109–Hf99 2.19, O112–Hf89 2.16"], "rise_from_its_starting_place_Å": 0.05, "bader_charges_e": {"Hf99": 2.77, "O109": -1.27, "O112": -1.3, "sum over the ligands": -0.73}, "gap_eV": {"r²SCAN+rVV10": 4.54, "HSE06-D3(BJ)": 5.67}, "dipole_e_Å": 0.47}, {"state": "the surface with 2 CH₃COO on its Hf atom and 2 H on its O atoms", "formula": "Hf₃₆C₄H₈O₇₆", "other_starts_relaxed_by_dft_lie_higher_by_eV": [0.46, 0.51], "bonded_neighbours_Å": {"Hf99": "O96 2.05, O75 2.08, O78 2.08, O112 2.18, O102 2.20, O105 2.22, O116 2.33", "H123": "O106 0.96", "H124": "O108 0.99"}, "bonds_that_tie_it_to_the_surface_Å": {"Hf99": [2.05, 2.08, 2.08, 2.2, 2.22]}, "ligands'_bonds_to_metal_atoms_Å": ["CH₃COO: O109–Hf89 2.18, O112–Hf99 2.18", "CH₃COO: O116–Hf82 2.25, O116–Hf99 2.33, O119–Hf88 2.27"], "rise_from_its_starting_place_Å": -0.01, "bader_charges_e": {"Hf99": 2.75, "O109": -1.3, "O112": -1.27, "O116": -1.32, "O119": -1.27, "sum over the ligands": -1.48}, "gap_eV": {"r²SCAN+rVV10": 4.24, "HSE06-D3(BJ)": 5.38}, "band_edges_from_the_vacuum_eV": {"r²SCAN+rVV10": {"highest_filled": -5.94, "lowest_empty": -1.71}, "HSE06-D3(BJ)": {"highest_filled": -6.63, "lowest_empty": -1.25}}, "dipole_e_Å": 0.67, "positions_Å": "O75 -0.23 2.56 12.38; O78 -3.02 3.59 12.65; Hf82 1.52 1.65 13.18; Hf88 1.98 5.60 13.44; Hf89 -4.23 2.00 13.47; O96 -0.02 5.07 13.60; Hf99 -1.33 3.51 13.87; O102 -2.21 1.51 14.02; O105 -2.38 5.43 14.27; O106 -3.87 8.69 15.48; O108 -5.21 6.38 14.83; O109 -4.00 2.78 15.49; C110 -3.07 3.04 16.31; C111 -3.40 2.98 17.77; O112 -1.90 3.36 15.97; H113 -4.25 3.63 17.96; H114 -3.72 1.96 18.01; H115 -2.56 3.26 18.38; O116 0.61 2.77 14.91; C117 1.25 3.51 15.76; C118 1.28 3.01 17.16; O119 1.79 4.59 15.46; H120 1.83 3.68 17.82; H121 0.26 2.88 17.51; H122 1.74 2.01 17.16; H123 -3.06 8.62 15.98; H124 -4.69 7.13 15.23"}, {"state": "CH₃COOH", "formula": "C₂H₄O₂", "bonded_neighbours_Å": {"H1": "O2 0.97"}, "bader_charges_e": {"H1": 0.59, "O5": -1.23}}]}, "run_times": ["r²SCAN+rVV10 relaxation in our DFT code, with the learned potential PET-MAD choosing the steps, 6 runs (108 to 124 atoms): 40 to 190 s each on 16 vCPUs (AMD EPYC, Intel Xeon, Intel Xeon 6975P-C).", "r²SCAN+rVV10 single point in our DFT code, with a search for lower electronic states, 6 runs (108 to 124 atoms): 88 to 414 s each on 16 vCPUs (AMD EPYC, Intel Xeon, Intel Xeon 6975P-C).", "search for low forms with the learned potential PET-MAD and D3(BJ), 5 runs (111 to 124 atoms): 1,490 to 4,858 s each on 16 vCPUs (AMD EPYC, Intel Xeon).", "search for low forms with the learned potential PET-MAD and D3(BJ), 2 runs (108 to 111 atoms): 1,807 to 2,414 s each on 32 vCPUs (AMD EPYC).", "rev-vdW-DF2 single point in our DFT code, with a search for lower electronic states, 3 runs (108 to 124 atoms): 42 to 159 s each on 16 vCPUs (AMD EPYC, Intel Xeon).", "RPBE single point in our DFT code, with a search for lower electronic states, 3 runs (108 to 124 atoms): 43 to 170 s each on 16 vCPUs (AMD EPYC, Intel Xeon, Intel Xeon 6975P-C).", "HSE06-D3(BJ) single point in our DFT code, with a search for lower electronic states, 2 runs (108 to 116 atoms): 19 to 20 s each on one H200.", "ωB97M-V single point in our DFT code, with a search for lower electronic states, 2 runs (108 to 116 atoms): 45 to 54 s each on one H200.", "HSE06-D3(BJ) single point in our DFT code, with a search for lower electronic states (124 atoms): 996 s on 16 vCPUs (AMD EPYC).", "ωB97M-V single point in our DFT code, with a search for lower electronic states (124 atoms): 3,491 s on 16 vCPUs (AMD EPYC).", "search for a molecule's low forms with the learned potential OrbMol-v2 (8 atoms): 14 s on 8 vCPUs (Intel Xeon).", "r²SCAN+rVV10 relaxation of a molecule in our DFT code, with the learned potential OrbMol-v2 choosing the steps (8 atoms): 18 s on 16 vCPUs (AMD EPYC).", "r²SCAN+rVV10 single point of a molecule in our DFT code, with a search for lower electronic states (8 atoms): 40 s on 8 vCPUs (AMD EPYC).", "rev-vdW-DF2 single point of a molecule in our DFT code, with a search for lower electronic states (8 atoms): 25 s on 8 vCPUs (AMD EPYC).", "RPBE single point of a molecule in our DFT code, with a search for lower electronic states (8 atoms): 12 s on 8 vCPUs (AMD EPYC).", "HSE06-D3(BJ) single point of a molecule in our DFT code, with a search for lower electronic states (8 atoms): 28 s on 8 vCPUs (AMD EPYC).", "ωB97M-V single point of a molecule in our DFT code, with a search for lower electronic states (8 atoms): 117 s on 8 vCPUs (AMD EPYC)."]}